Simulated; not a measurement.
{"formula": "Ti12PdAl3", "space_group": "P4/mmm", "property": "relaxed structure and formation energy", "method": {"name": "r²SCAN", "program": "dft", "known_error": "On alloys and other crystals with few anions or none in our tests, it missed measured formation enthalpies by 0.05 eV per atom and volumes by 1.5% on average. Its competing phases and elements may have used any of our builds. Put on one zero, their energies agreed within 0.13 meV per atom in nine of ten, but about one magnetic run in fifty ended in another state."}, "notes": ["A learned potential took the relaxation's first steps, and DFT finished it. No distortion of lower symmetry was looked for, except any that an order of spins or orbitals brings, so the crystal may be unstable against one.", "The hull is built from a list of measured and predicted phases of these elements, in the same method. Most of those were relaxed by a learned potential and then loosely by DFT, which in a few left the potential's cell as it was.", "In our tests the cohesive energies of 22 transition metals missed by 0.4 eV per atom on average, and a compound carries its elements' errors in proportion.", "The states at the Fermi level are averaged over about 0.1 eV.", "A label such as Ti1 counts that element's sites, in the structure's order.", "The formation energy is relative to ω-Ti (lower in r²SCAN than its usual form), fcc Pd (ferromagnetic in r²SCAN, unlike the real metal; the moments lower that metal by about 10 meV per Pd atom) and fcc Al.", "Our list of phases has no other structure of this formula, so none was compared."], "caution": "Some of these results are doubtful; see the notes after them.", "values": {"formation_energy_eV_per_atom": -0.256, "energy_above_hull_meV_per_atom": 52, "cohesive_energy_eV_per_atom": 4.7, "band_gap_eV": 0.0, "states_at_fermi_level_per_eV_per_atom": 0.99, "unenhanced_sommerfeld_coefficient_mJ_per_K2_per_mol_of_atoms": 2.33, "density_g_per_cm3": 4.79, "volume_Å3_per_atom": 16.49, "magnetic_order": "antiferromagnetic", "kind_of_order_is_decided_in_this_method": false, "net_moment_μB_per_formula_unit": 0.0, "dimensions_of_bonding": 3, "is_polar": false, "nearest_neighbours_Å": {"Ti–Ti": 2.83, "Ti–Al": 2.84, "Ti–Pd": 2.85}, "neighbours": {"Ti1": "4 Pd at 2.85 Å and 8 Ti at 2.88 Å [cuboctahedron]", "Ti2, Ti3 and Ti5": "4 Al at 2.85 to 2.88 Å and 8 Ti at 2.83 to 2.89 Å [cuboctahedron]", "Ti4": "8 Ti (2 at 2.83, 4 at 2.85 and 2 at 2.88 Å), 2 Al at 2.84 Å and 2 Pd at 2.88 Å [cuboctahedron]", "Pd": "12 Ti (4 at 2.85 and 8 at 2.88 Å) [cuboctahedron]", "Al1 and Al2": "12 Ti at 2.84 to 2.88 Å [cuboctahedron]"}, "lowest_mixture_of_other_formulas": [{"formula": "Ti3Al", "space_group": "P6_3/mmc", "share_of_atoms": 0.75, "formation_energy_eV_per_atom": -0.296, "structure_is_from": "the Materials Project"}, {"formula": "Ti3Pd", "space_group": "Pm-3n", "share_of_atoms": 0.25, "formation_energy_eV_per_atom": -0.342, "structure_is_from": "the Materials Project"}], "energy_above_that_mixture_meV_per_atom": 52}, "structure": {"cell": {"a": 4.027, "c": 16.27}, "sites": [["Ti", "1a", 0, 0, 0], ["Ti", "1b", 0, 0, 0.5], ["Ti", "2g", 0, 0, 0.2483], ["Ti", "4i", 0, 0.5, 0.1262], ["Ti", "4i", 0, 0.5, 0.3755], ["Pd", "1c", 0.5, 0.5, 0], ["Al", "1d", 0.5, 0.5, 0.5], ["Al", "2h", 0.5, 0.5, 0.2492]], "relaxed_in": "r²SCAN", "before_relaxation": {"source": "a calculated one from the Alexandria database", "space_group": "P4/mmm", "cell": {"a": 4.02, "c": 16.318}, "sites": [["Ti", "1a", 0, 0, 0], ["Ti", "1b", 0, 0, 0.5], ["Ti", "2g", 0, 0, 0.2496], ["Ti", "4i", 0, 0.5, 0.1272], ["Ti", "4i", 0, 0.5, 0.3761], ["Pd", "1c", 0.5, 0.5, 0], ["Al", "1d", 0.5, 0.5, 0.5], ["Al", "2h", 0.5, 0.5, 0.2498]]}}, "notes_on_the_results": {"notes": ["The magnetic order is undecided, since the lowest states are too close to rank with confidence. DFT often gives a metal weak moments that the real one lacks, so this one's may not be real."]}, "run_times": {"relaxation_and_ground_state": ["The learned potential PET-MAD, first guess at the structure, which DFT may not use (16 atoms): 13 s on 4 vCPUs (Intel Xeon).", "r²SCAN single point, 14 runs (16 atoms): from 13 s (144 k-points, light settings) to 73 s (144 k-points, spin-polarised, light settings) on 4 vCPUs (AMD EPYC), summing to 9.6 min.", "r²SCAN single point, 4 runs (16 atoms): from 17 s (144 k-points, spin-polarised, light settings) to 2.0 min (864 k-points, spin-polarised) on 16 vCPUs, summing to 3.9 min.", "r²SCAN relaxation, 6 runs (16 atoms, spin-polarised): from 35 s (243 k-points, 5 steps) to 98 s (864 k-points, 4 steps) on 16 vCPUs, summing to 6.2 min.", "r²SCAN single point with band energies (16 atoms, 864 k-points, bands at 182 k-points, spin-polarised): 2.4 min on 16 vCPUs (Intel Xeon).", "Together these used 4.0 vCPU-hours."]}}